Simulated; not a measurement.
{"formula": "MgPd2Ga2", "space_group": "C2/c", "property": "plasma frequency and Fermi velocity", "method": {"name": "r²SCAN", "program": "The DFT code and BoltzTraP2 26.3.1", "known_error": "In our tests on 28 metals, its plasma frequencies missed the measured ones by 13% in the median and were mostly too high, most of all in the magnets Fe and FeSn, at 1.7 and 2.6 times the measured."}, "notes": ["BoltzTraP2 interpolated the bands from 2640 irreducible k-points. The sums over the Fermi surface are at 300 K, without spin–orbit coupling. The plasma frequency is Drude's, unscreened. All electrons are taken to have one mean free path λ, which isn't calculated. Correlations that make electrons heavier are left out."], "structure": {"cell": {"a": 7.482, "b": 6.486, "c": 6.8, "beta": 103.86}, "sites": [["Mg", "4e", 0, 0.1414, 0.25], ["Pd", "8f", 0.1541, 0.2239, 0.6607], ["Ga", "8f", 0.1693, 0.4351, 0.9825]], "relaxed_in": "r²SCAN", "starting_structure": "a calculated one from the Alexandria database"}, "values": {"plasma_frequency_eV": 4.64, "rms_fermi_velocity_1e5_m_per_s": 7.42, "resistivity_times_mean_free_path_1e-16_ohm_m2": 17.8, "lowest_plasma_frequency_eV": 4.17, "highest_plasma_frequency_eV": 5.39, "resistivity_times_mean_free_path_along_best_axis_1e-16_ohm_m2": 14.5, "resistivity_times_mean_free_path_along_worst_axis_1e-16_ohm_m2": 21.5}, "ground_state": {"method": "r²SCAN", "program": "dft", "energy_above_hull_meV_per_atom": 28, "magnetic_order": "none"}, "notes_on_the_results": {"notes": ["The plasma frequency is 5.39 eV along b, 4.26 at 17° from the normal to the ab plane and 4.17 at 17° from a, with a root mean square of 4.64. On their own k-mesh, these sums have 0.24 states per eV and atom at the Fermi level.", "The resistivity times λ is 14.5 × 10⁻¹⁶ Ω m² along b, 18.7 at 13° from [10−1] and 21.5 at 7° from [101], with a harmonic mean of 17.8."]}, "run_times": {"this_property": ["r²SCAN single point with band energies, 8 runs (10 atoms, 300 k-points): from 13 s (bands at 150 k-points) to 30 s (bands at 1,320 k-points) on 16 vCPUs (AMD EPYC), summing to 2.8 min.", "BoltzTraP2, band interpolation and Boltzmann transport, 4 runs (10 atoms, 4 bands): from 6 s (150 irreducible k-points) to 42 s (2,640 irreducible k-points) on 4 vCPUs (AMD EPYC), summing to 65 s.", "Together these used 50 vCPU-minutes."]}}